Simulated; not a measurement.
{"formula": "Rb3Pb2SnCl9", "space_group": "P-3m1", "property": "orbital make-up of the electronic states", "method": {"name": "r²SCAN+rVV10, with Löwdin's projections of the states", "program": "our DFT code", "known_error": "In our tests on 61 crystals, our DFT code and VASP agreed within 0.05 eV on a centre and 1 point on a share nine times in ten, but another choice of orbitals often changes a share by 10 to 60% of itself, and typically moves a centre by 0.1 eV, or by 0.3 for an early metal's d and 0.7 for a metal's p."}, "notes": ["Our DFT code projects the states on free atoms' orbitals, made orthogonal by Löwdin's method, and our own script averages over energy, so counts and shares are approximate.", "A shell's centre is the mean energy of the middle 80% of its filled states, over all its element's atoms, and its marks are the means around their 10% and 90% points. Its count includes its share of the bonds, so a formally empty shell has one too.", "Energies are from the valence-band top, and states are counted down to −17 eV. A shell may have gaps between its marks, so its centre is a mean and needn't be a level. Weight in a distant band can pull a mark far out, and the centre too.", "The shares of the highest filled and the lowest empty state are means over any states that are degenerate with them. Those within 0.3 eV can differ, since a flatter band nearby can outweigh that state.", "The rest of the states lies in shells that aren't named, such as most elements' outer s, or in no orbital, as between the atoms. Most metals' empty p shells aren't projected on, so their neighbours' counts and shares take in part of that weight.", "These states are calculated without spin–orbit coupling, which would split Pb 6p, Rb 4p and Sn 5p, and could mix or swap the make-up of the band edges.", "The remaining notes are on the crystal's structure and ground state.", "Without spin–orbit coupling, the gap in r²SCAN+rVV10 of a compound of Pb, Bi or Po can be far wider than the real one, as it is in PbTe and Bi₂Te₃.", "With spin–orbit coupling a gap in r²SCAN+rVV10 is usually too narrow, so it needn't be nearer the real one than the gap without."], "caution": "The crystal's structure or ground state is in some doubt; see the notes after the results.", "values": {"filled_shells": {"Rb 4p": {"electrons_per_atom": 6.0, "centre_eV": -11.78, "lower_mark_eV": -11.8, "upper_mark_eV": -11.7}, "Pb 6s": {"electrons_per_atom": 1.9, "centre_eV": -7.49, "lower_mark_eV": -10.3, "upper_mark_eV": -2.1}, "Pb 6p": {"electrons_per_atom": 1.3, "centre_eV": null, "lower_mark_eV": null, "upper_mark_eV": -2.8}, "Sn 5s": {"electrons_per_atom": 1.9, "centre_eV": -5.4, "lower_mark_eV": -9.6, "upper_mark_eV": -0.9}, "Sn 5p": {"electrons_per_atom": 1.4, "centre_eV": null, "lower_mark_eV": null, "upper_mark_eV": -3.3}, "Cl 3p": {"electrons_per_atom": 5.6, "centre_eV": -3.65, "lower_mark_eV": -5.2, "upper_mark_eV": -2.8}}, "shares_within_0.3_eV_of_the_valence_band_top_percent": {"Cl 3p": 54, "Sn 5s": 23, "Pb 6s": 15, "Pb 6p": 5, "Sn 5p": 1, "the rest": 2}, "shares_within_0.3_eV_of_the_conduction_band_bottom_percent": {"Pb 6p": 55, "Sn 5p": 27, "Cl 3p": 3, "the rest": 14}, "shares_of_the_highest_filled_state_percent": {"Cl 3p": 59, "Sn 5s": 23, "Pb 6s": 17, "the rest": 1}, "shares_of_the_lowest_empty_state_percent": {"Pb 6p": 55, "Sn 5p": 31, "the rest": 14}}, "structure": {"cell": {"a": 7.867, "c": 9.748}, "sites": [["Rb", "1a", 0, 0, 0], ["Rb", "2d", "1/3", "2/3", 0.2848], ["Pb", "2d", "1/3", "2/3", 0.8252], ["Sn", "1b", 0, 0, 0.5], ["Cl", "3e", 0.5, 0, 0], ["Cl", "6i", 0.1595, 0.8405, 0.6743]], "relaxed_in": "r²SCAN+rVV10", "starting_structure": "a calculated one from the Alexandria database"}, "ground_state": {"method": "r²SCAN+rVV10", "program": "our DFT code", "energy_above_hull_meV_per_atom": 87, "magnetic_order": "none"}, "notes_on_the_results": {"notes": ["Part of Pb 6p lies far down, among the s bands, which pull its lower mark down to −16.0 eV, and can pull its centre too, which comes out at −6.65 eV, so neither is given as a value.", "Part of Sn 5p lies far down, among the s bands, which pull its lower mark down to −15.9 eV, and can pull its centre too, which comes out at −6.67 eV, so neither is given as a value.", "The highest energy at which Rb 4p holds most of the states is −11.69 eV, and the next band begins 2.20 eV above that.", "The remaining notes are on the crystal's structure and ground state.", "The crystal's relaxation moved far from the starting structure."]}, "run_times": {"this_property": ["Our DFT code, r²SCAN+rVV10 single point with density of states (15 atoms, 48 k-points, 384-point k-mesh for the density of states): 26 s on 16 vCPUs (Intel Xeon)."]}}